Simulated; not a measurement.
{"formula": "LaIrGe3", "space_group": "I4mm", "property": "surface energy and work function", "of": {"face": "(0 0 1)", "terminations": ["La, with Ge at 0.79 Å beneath it as cut", "Ir, with 2 Ge at 1.04 Å beneath it as cut"]}, "method": {"name": "r²SCAN on a slab", "program": "dft", "known_error": "In our r²SCAN tests, work functions were 0.2 eV too low on average and up to 0.7 (37 faces of 16 crystals), and five elements' mean surface energies within 21% of measurement; compounds' are untested."}, "notes": ["The surface stress is rough: in our test on one face of a metal, it went from 0.8 to 1.9 N/m with the mesh and the thickness.", "The cut breaks 20.2 La–Ge (3.47 Å), 20.2 La–Ir (3.54 Å) and 5.0 Ir–Ge (2.41 Å) bonds per nm², for the two new faces together.", "The slab's two sides differ, so its energy and stress are their means, and any pair of numbers is in the order of the terminations.", "The slab is bare and stoichiometric. A learned potential (PET-OMat) chose its cut and starting positions, from which r²SCAN relaxed it, with its middle held. A reconstruction may have been missed, and no other thickness was tried.", "The values leave out spin–orbit coupling."], "values": {"mean_surface_energy_J_per_m2": 1.57, "work_function_eV": [2.61, 4.85], "mean_tensile_surface_stress_averaged_over_directions_N_per_m": -0.1, "outer_atoms_move_out_from_slab_middle_A": [{"La": -0.23}, {"Ir": -0.16}]}, "structure": {"cell": {"a": 4.452, "c": 10.092}, "sites": [["La", "2a", 0, 0, 0], ["Ir", "2a", 0, 0, 0.3397], ["Ge", "2a", 0, 0, 0.5781], ["Ge", "4b", 0, 0.5, 0.2365]], "relaxed_in": "r²SCAN", "starting_structure": "a calculated one from the Materials Project", "slab": {"atoms": 15, "thickness_A": 15.1, "surface_cell": {"a": 4.45, "b": 4.45, "gamma": 90.0}}}, "ground_state": {"method": "r²SCAN", "program": "dft", "energy_above_hull_meV_per_atom": 0, "magnetic_order": "none"}, "notes_on_the_results": {"notes": ["Another cut of this face gives 1.55 J/m², as the mean of its two sides."]}, "run_times": {"this_property": ["The learned potential PET-OMat, first guess at the structure, which DFT may not use (5 atoms): 11 s on 4 vCPUs (AMD EPYC).", "The learned potential PET-OMat, screening and relaxations of candidate slabs, 3 runs (at most 112 atoms): from 27 s (1 face) to 1.9 min (12 faces) on 16 vCPUs (AMD EPYC), summing to 3.1 min.", "r²SCAN relaxation in a fixed cell, 5 runs (cell with vacuum): from 16 s (15 atoms, 81 k-points, 5 steps) to 2.5 min (40 atoms, 35 k-points, 7 steps) on 16 vCPUs (AMD EPYC), summing to 6.3 min.", "r²SCAN single point, 6 runs: from 27 s (10 atoms, 1,053 k-points) to 2.7 min (40 atoms, 70 k-points, cell with vacuum) on 16 vCPUs (AMD EPYC), summing to 7.2 min.", "r²SCAN single point, 4 runs: from 27 s (5 atoms, 13×13×13 k-mesh) to 2.1 min (5 atoms, 2,340 k-points) on 4 vCPUs, summing to 5.4 min.", "Together these used 4.8 vCPU-hours.", "These runs were for 5 cuts of its faces together."]}}